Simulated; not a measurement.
{"formula": "ScAg2Ga", "space_group": "F-43m", "property": "orbital make-up of the electronic states", "method": {"name": "r²SCAN, with Löwdin's projections of the states", "program": "our DFT code", "known_error": "In our tests on 61 crystals, our DFT code and VASP agreed within 0.05 eV on a centre and 1 point on a share nine times in ten, but another choice of orbitals often changes a share by 10 to 60% of itself, and typically moves a centre by 0.1 eV, or by 0.3 for an early metal's d and 0.7 for a metal's p."}, "notes": ["Our DFT code projects the states on free atoms' orbitals, made orthogonal by Löwdin's method, and our own script averages over energy, so counts and shares are approximate.", "A shell's centre is the mean energy of the middle 80% of its filled states, over all its element's atoms, and its marks are the means around their 10% and 90% points. Its count includes its share of the bonds, so a formally empty shell has one too.", "Energies are from the Fermi level, and states are counted down to −12 eV, or −17 for Sc 3d, Ga 4s and Ga 4p. A shell may have gaps between its marks, so its centre is a mean and needn't be a level. Weight in a distant band can pull a mark far out, and the centre too.", "Densities of states are of both spins, and are converged to about 5%, except beside narrow peaks and in dips. Those at the Fermi level are averaged over about 0.1 eV, so beside a steep edge they take in its tail.", "The rest of the states lies in shells that aren't named, such as most elements' outer s, or in no orbital, as between the atoms. Most metals' empty p shells aren't projected on, so their neighbours' counts and shares take in part of that weight.", "The d shell of Sc is wide enough to take in part of the neighbours' states, so its weight in the filled states and at the Fermi level can be too high."], "values": {"filled_shells": {"Sc 3d": {"electrons_per_atom": 2.0, "centre_eV": -1.91, "lower_mark_eV": -6.0, "upper_mark_eV": -0.2}, "Ag 4d": {"electrons_per_atom": 9.8, "centre_eV": -5.12, "lower_mark_eV": -6.0, "upper_mark_eV": -3.9}, "Ga 4s": {"electrons_per_atom": 1.4, "centre_eV": -6.43, "lower_mark_eV": -8.2, "upper_mark_eV": -2.1}, "Ga 4p": {"electrons_per_atom": 2.8, "centre_eV": -2.62, "lower_mark_eV": -5.9, "upper_mark_eV": -0.5}}, "states_at_the_fermi_level_per_eV_per_atom": 0.43, "mean_states_per_eV_per_atom_in_ranges_from_the_fermi_level": {"−1.5 to 0 eV": 0.47, "−0.3 to 0 eV": 0.44, "0 to 0.3 eV": 0.34, "0 to 1.5 eV": 0.39}, "shares_at_the_fermi_level_percent": {"Sc 3d": 53, "Ga 4p": 26, "Ag 4d": 9, "Ga 4s": 1, "the rest": 11}, "states_at_the_fermi_level_per_eV_per_atom_of_its_element": {"Sc 3d": 0.9, "Ag 4d": 0.078, "Ga 4s": 0.02, "Ga 4p": 0.44}}, "structure": {"cell": {"a": 6.566}, "sites": [["Sc", "4a", 0, 0, 0], ["Ag", "4b", 0.5, 0.5, 0.5], ["Ag", "4c", 0.25, 0.25, 0.25], ["Ga", "4d", 0.75, 0.75, 0.75]], "relaxed_in": "r²SCAN", "starting_structure": "a calculated one from the Open Quantum Materials Database"}, "ground_state": {"method": "r²SCAN", "program": "our DFT code", "energy_above_hull_meV_per_atom": 75, "magnetic_order": "none"}, "notes_on_the_results": {"notes": ["Within 1.5 eV of the Fermi level the density of states, per eV and atom and averaged over about 0.1 eV, is highest (0.81) at the upper end of that range. Within 1.5 eV of the Fermi level it is lowest (0.27) at +0.45 eV.", "The remaining notes are on the crystal's structure and ground state.", "Another structure of this formula, one built by analogy with a form of ScAg₂Al, in space group Fm-3m, lies 6 meV per atom below the crystal."]}, "run_times": {"this_property": ["Our DFT code, r²SCAN single point with density of states (4 atoms, 9×9×9 k-mesh, 17×17×17 k-mesh for the density of states): 13 s on 4 vCPUs (AMD EPYC)."]}}